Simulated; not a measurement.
{"subject": "Segregation of W in place of Si to the coincidence interface of Si-terminated CoSi2(111) with Ru(0001)", "series": ["Guests in place of Si at the coincidence interface of Si-terminated CoSi2(111) with Ru(0001), in which the guest changes", "W in place of Si at the interfaces of CoSi2 (fluorite), in which the other material or the faces that meet changes"], "method": "Plane-wave PAW r²SCAN, at a cutoff of 510 eV, with no spin–orbit coupling, zero-point energy or entropy. The periodic cell has 157 sites and one guest for every 0.86 nm² of the interface, 9.9 Å from its images. Its size is fixed, and its second interface, whose atoms are held, is 15.3 Å away across the CoSi2. The learned potential PET-MAD proposed forms at the interface from 48 starts. r²SCAN relaxed 6 of those forms, mostly the likeliest to be lowest. The perfect crystal, in a cell of 96 sites, was searched likewise. Throughout, the perfect crystal included, the guest replaces one Si atom. It may prefer another sort of site, which isn't compared here. A guest beside a vacancy wasn't tried, and a large one may lie lower there. Nor was it tried on the sites of the Ru or inside that, where it may lie lower. Relaxations ran to 0.015 eV/Å, looser than the program's default, on 4 k-points with a Gaussian smearing of 0.25 eV. Each energy is a single point on 27 k-points, at a smearing of 0.15 eV, with a search for lower electronic states, extrapolated to no smearing. In those the program solves a few k-points and interpolates to the rest, which isn't its default, and the search's trials take a coarser mesh. The other cells' meshes are about as dense. The other methods are such single points on r²SCAN's lowest structures, scaled to their own volume of CoSi2: PBEsol (390 eV, lengths × 0.9993) and RPBE (390 eV, lengths × 1.0144). Neighbours are an element's atoms up to 1.25 times as far as its nearest. A segregation energy is a form's energy less that of the guest's lowest form in the perfect crystal, so a negative one means that the interface binds it. Whether the guest would dissolve or precipitate isn't tested.", "known_errors": "In our tests on 6 cases at interfaces, twice the area moved the lowest segregation energy by 0.04 eV on average (8% of the mean size, and at most 0.11 eV), and the change in the work of separation by 0.07 eV on average (8% of the mean size, and at most 0.18 eV). Harder searches on other potentials found a form over 0.05 eV lower, in the bulk or at the interface, in none of 20 random cases, and on the faces in 4 of 20. None of those tests had a compound wire or SiO2. ", "lab_check": "Too few measurements could be compared to pass or fail our segregation energies at interfaces. Against the only one, a loosely measured enthalpy at Al's interface with Al₂O₃, r²SCAN bound the guest too weakly, by 57% of the measured size.", "clean_interface": {"method": "r²SCAN", "surface_cells_of_wire_and_partner": [7, 13], "angle_between_their_shortest_lattice_vectors_deg": 5.2, "wire_strain_percent": 0, "partner_principal_strains_percent": [2.0, 2.0], "wire_thickness_A": 15.3, "partner_thickness_A": 8.5, "wire_atoms_in_a_full_layer": 21, "wire_atoms_added_at_the_interface": 0, "wires_outer_layers": [{"atoms": 21, "spacing_from_the_partners_first_layer_A": 2.6}], "pairs_across_the_interface": {"Co-Ru": {"shortest_A": 2.7, "within_3.26_A": {"pairs_per_nm2": 17.5, "mean_A": 2.77}}, "Si-Ru": {"shortest_A": 2.28, "within_3.08_A": {"pairs_per_nm2": 29.2, "mean_A": 2.61}}}, "a_layer_of_the_wire": "It has 3 planes, over which its values are means. The outermost plane is 1.89 Å from the partner's first layer.", "work_of_separation_J_m2": 3.85, "work_of_parting_one_layer_within_the_wire_J_m2": 3.13, "found_by": "learned potentials' searches over translations and the number of the wire's formula units, with the lowest forms relaxed in r²SCAN. The orientation and termination were chosen, and the interface was kept sharp."}, "in_the_perfect_crystal": [{"form": "in place of Si", "r²SCAN": {"site_without_the_guest": {"neighbours": "4 Co at a mean 2.30 Å and 6 Si at a mean 2.66 Å", "Voronoi_volume_A3": 13.5}, "guest_to_neighbours_A": {"Co": [2.32, 2.32, 2.32, 2.32], "Si": [2.69, 2.69, 2.69, 2.69, 2.69, 2.69]}, "guest_Voronoi_volume_A3": 14.0, "largest_move_of_the_host_A": 0.04, "guest_Bader_charge_e": 0.88}}], "at_the_interface": [{"form": "in place of Si, 2.4 Å from the plane (the roomiest site)", "such_places_per_nm2": 3.5, "r²SCAN": {"site_without_the_guest": {"neighbours": "4 Co at a mean 2.34 Å and 6 Si at a mean 2.66 Å", "Voronoi_volume_A3": 13.6}, "guest_to_neighbours_A": {"Co": [2.32, 2.36, 2.37, 2.37], "Si": [2.65, 2.68, 2.69, 2.74, 2.74, 2.81]}, "guest_Voronoi_volume_A3": 14.1, "largest_move_of_the_host_A": 0.11, "guest_Bader_charge_e": 0.86, "segregation_energy_eV": 0.0}}, {"form": "in place of Si, 2.5 Å from the plane", "such_places_per_nm2": 3.5, "r²SCAN": {"site_without_the_guest": {"neighbours": "4 Co at a mean 2.32 Å and 6 Si at a mean 2.60 Å", "Voronoi_volume_A3": 13.0}, "guest_to_neighbours_A": {"Co": [2.3, 2.31, 2.31, 2.46], "Si": [2.54, 2.56, 2.65, 2.69, 2.73, 2.73]}, "guest_Voronoi_volume_A3": 13.6, "largest_move_of_the_host_A": 0.15, "guest_Bader_charge_e": 0.82, "segregation_energy_eV": 0.21}}, {"form": "in place of Si, 2.4 Å from the plane", "such_places_per_nm2": 1.17, "r²SCAN": {"site_without_the_guest": {"neighbours": "4 Co at a mean 2.30 Å, 6 Si at a mean 2.69 Å and 1 Ru at a mean 2.79 Å", "Voronoi_volume_A3": 13.0}, "guest_to_neighbours_A": {"Co": [2.33, 2.34, 2.34, 2.34], "Ru": [2.68], "Si": [2.7, 2.7, 2.7, 2.76, 2.76, 2.76]}, "guest_Voronoi_volume_A3": 13.4, "largest_move_of_the_host_A": 0.07, "guest_Bader_charge_e": 0.84, "segregation_energy_eV": 0.43}}, {"form": "in place of Si, 0.9 Å from the plane", "such_places_per_nm2": 1.17, "r²SCAN": {"site_without_the_guest": {"neighbours": "3 Co at a mean 2.29 Å, 3 Ru at a mean 2.46 Å and 3 Si at a mean 2.72 Å", "Voronoi_volume_A3": 13.1}, "guest_to_neighbours_A": {"Co": [2.34, 2.34, 2.34], "Ru": [2.52, 2.52, 2.53], "Si": [2.74, 2.74, 2.74]}, "guest_Voronoi_volume_A3": 13.8, "largest_move_of_the_host_A": 0.09, "guest_Bader_charge_e": 0.9, "segregation_energy_eV": 0.8}}, {"form": "in place of Si, 1.0 Å from the plane", "such_places_per_nm2": 3.5, "r²SCAN": {"site_without_the_guest": {"neighbours": "3 Co at a mean 2.28 Å, 3 Ru at a mean 2.62 Å and 3 Si at a mean 2.63 Å", "Voronoi_volume_A3": 13.1}, "guest_to_neighbours_A": {"Ru": [2.3], "Co": [2.32, 2.33, 2.35], "Si": [2.67, 2.68, 2.68]}, "guest_Voronoi_volume_A3": 14.2, "largest_move_of_the_host_A": 0.32, "guest_Bader_charge_e": 0.84, "segregation_energy_eV": 1.1}}, {"form": "in place of Si, 0.9 Å from the plane (the tightest site)", "such_places_per_nm2": 3.5, "r²SCAN": {"site_without_the_guest": {"neighbours": "3 Co at a mean 2.27 Å, 3 Ru at a mean 2.51 Å and 3 Si at a mean 2.64 Å", "Voronoi_volume_A3": 12.4}, "guest_to_neighbours_A": {"Co": [2.29, 2.41, 2.41], "Ru": [2.37, 2.47, 2.75, 2.84], "Si": [2.64, 2.69, 2.84]}, "guest_Voronoi_volume_A3": 13.1, "largest_move_of_the_host_A": 0.12, "guest_Bader_charge_e": 0.78, "segregation_energy_eV": 1.12}}], "lowest_form": {"segregation_energy_eV": {"r²SCAN": 0.0, "PBEsol": -0.03, "RPBE": -0.01}, "agreement": "In r²SCAN, PBEsol and RPBE the value is within 0.05 eV of zero."}, "cohesion": {"method": "The cell is parted between its two materials by 13 Å of vacuum, with a dipole correction, and relaxed. The change in the work of separation is the guest's energy on the faces less that in its lowest form at the interface (Rice and Wang's measure), so a positive one strengthens it and a negative one embrittles it. This is ideal brittle parting, with no plasticity, and it matters only as far as the guest gathers there. r²SCAN relaxed 5 forms on the faces, all but one from the potential. The two materials stay joined at the cell's second interface.", "lab_check": "This sort missed its lab check, of the sign of a guest's effect on adhesion. With the guest in the lowest form that counted on either face, r²SCAN (in some cases r²SCAN+rVV10) had the right sign in 12 of 13 cases where it lowers a measured adhesion, and in 6 of 11 where it raises one (3 of 11 before we found values on oxides' faces unsound, and stopped counting them). With the guest kept on the wire's face those were 9 of 13 and 9 of 11. Most of the measurements are loose, and a bare face can be far more reactive than a real one.", "with_the_guest_on_the_face_of_the_wire": {"form": "in place of Si, 2.9 Å beneath the outermost plane of the face of CoSi2", "r²SCAN": {"site_without_the_guest": {"neighbours": "4 Co at a mean 2.31 Å and 6 Si at a mean 2.65 Å", "Voronoi_volume_A3": 13.5}, "guest_to_neighbours_A": {"Co": [2.31, 2.33, 2.33, 2.33], "Si": [2.68, 2.68, 2.68, 2.71, 2.71, 2.72]}, "guest_Voronoi_volume_A3": 14.0, "largest_move_of_the_host_A": 0.08, "guest_Bader_charge_e": 0.88, "change_in_work_function_eV": 0.0, "segregation_energy_eV": -0.34}, "change_in_work_of_separation_eV_per_guest": {"r²SCAN": -0.34, "PBEsol": -0.28, "RPBE": -0.27}, "at_this_coverage": {"r²SCAN": {"J_m2": -0.06, "percent_of_the_clean_work": -1.7}}, "agreement": "The methods agree on the sign. In r²SCAN, PBEsol and RPBE it lowers the work of separation of the interface. They span 0.07 eV, or 21% of the largest."}, "with_the_guest_on_the_face_of_the_other_material": {"form": "1.6 Å beyond the outermost plane of the face of Ru, with one Si site left empty on the other face", "r²SCAN": {"site_without_the_guest": {"neighbours": "3 Co at a mean 2.27 Å and 3 Si at a mean 2.60 Å"}, "guest_to_neighbours_A": {"Ru": [2.33, 2.33, 2.34]}, "largest_move_of_the_host_A": 0.17, "guest_Bader_charge_e": 0.5, "change_in_work_function_eV": -0.6, "segregation_energy_eV": 1.97}, "change_in_work_of_separation_eV_per_guest": {"r²SCAN": 1.97, "PBEsol": 2.05, "RPBE": 1.74}, "at_this_coverage": {"r²SCAN": {"J_m2": 0.37, "percent_of_the_clean_work": 9.6}}, "agreement": "The methods agree on the sign. In r²SCAN, PBEsol and RPBE it raises the work of this parting, which isn't the easiest. They span 0.31 eV, or 15% of the largest."}, "notes_on_the_results": {"doubts": ["The clean CoSi2 parts more easily within itself, so this isn't where the joint would break, and its own atoms may also gain by staying on the other face."]}}, "structure": {"about": "The lowest form at the interface, relaxed in r²SCAN, in Å, from the guest outwards. The interface is normal to z.", "cell": [[9.396, 3.255, 0.0], [-7.517, 6.51, 0.0], [5.638, -1.085, 23.791]], "atoms": "W 0.00 0.00 0.00; Co -1.96 -1.14 0.47; Co 0.00 2.14 0.98; Co 0.05 0.01 -2.37; Co 1.85 -1.23 0.84; Si -0.20 -2.27 1.36; Si 0.01 2.17 -1.58; Si -2.14 0.90 1.35; Si 1.89 -1.14 -1.62; Si 2.19 0.96 1.35; Si -1.87 -1.11 -1.78; Ru 0.37 -1.03 3.26; Si 1.87 3.20 -0.14; Si -1.86 3.21 -0.14; Si -1.82 -3.30 -0.29; Si 3.77 -0.09 -0.30; Ru -1.20 1.23 3.39; Si -3.79 0.00 -0.29; Si 1.89 -3.32 -0.15; Si -1.84 1.05 -3.27; Si 0.05 -2.17 -3.24; Si 1.88 1.07 -3.27; Ru 1.35 1.51 3.38; Ru -2.42 -1.28 3.13; Co 3.81 2.07 0.41; Co -1.86 3.18 -2.43; Co 1.85 3.24 -2.43; Ru 2.98 -0.80 3.24; Co -3.80 2.24 0.83; Co 1.89 -3.28 -2.41; Co -3.74 0.01 -2.52; Co 0.11 -4.44 0.83; Co 3.74 -0.06 -2.53; Co -1.81 -3.30 -2.52; Si -3.75 2.15 -1.62; Si 3.93 -2.02 1.35; Ru 1.89 -3.32 2.67; Si 3.77 2.13 -1.82; Si 0.02 -0.04 -4.74; Ru -0.86 -3.64 3.24; Ru -0.17 3.60 3.39; Ru -4.01 0.98 3.24; Si 0.00 4.29 -3.27; Ru 0.17 0.46 5.40; Si -3.74 -2.20 -3.27; Ru 4.11 1.73 3.11; Si 3.77 -2.24 -3.24; Ru -1.01 -1.99 5.28; Si -5.53 0.83 1.33; Ru 2.53 4.01 3.28; Co 5.69 -1.07 0.41; Si 5.61 1.01 1.34; Ru 1.76 -1.78 5.32; Ru -2.63 0.21 5.31; Co 0.02 -2.21 -5.53; Co -1.86 1.05 -5.56; Co 1.88 1.05 -5.57; Si -1.87 3.21 -4.76; Si 1.89 3.22 -4.76; Si 5.66 -1.12 -1.82; Si -3.75 -0.04 -4.81; Si 3.76 -0.04 -4.82; Ru 2.95 0.77 5.31; Si -1.87 -3.31 -4.81; Ru -1.51 2.77 5.39; Ru 1.33 3.08 5.39; Ru 4.60 -3.17 3.29; Ru 5.78 -0.65 3.11; Si -5.65 1.07 -3.24; Si -1.86 -1.13 -6.27; Si 0.01 2.12 -6.35; Si 1.88 -1.13 -6.33; Ru 0.61 -4.19 5.32; Co 0.01 4.28 -5.56; Co 3.76 -2.22 -5.53; Co -3.75 -2.21 -5.54; Ru 4.47 -1.48 5.28; Ru 3.26 -3.98 5.33; Ru 0.32 -1.12 7.42; Ru -5.35 0.03 5.28; Ru -1.34 1.14 7.33; Ru 1.50 1.44 7.33; Si -3.75 2.13 -6.33; Ru 5.63 1.02 5.24; Si 7.47 -1.96 1.33; Ru -2.49 -1.36 7.40; Si -7.48 2.12 -1.62; Co -5.63 1.06 -5.53; Si -5.63 3.21 -4.74; Ru 3.04 -0.81 7.44; Si 1.85 1.01 -7.86; Si 0.02 -2.25 -7.83; Si -1.88 1.07 -7.85; Ru -0.88 -3.56 7.44; Ru 1.88 -3.31 7.49; Si -5.63 -1.12 -6.28; Si 5.64 -1.14 -6.28; Ru -4.05 0.93 7.44; Ru 4.24 1.69 7.40; Co -1.83 -1.11 -8.56; Ru 2.63 4.00 7.42; Co 0.00 2.12 -8.68; Co 1.85 -1.17 -8.67; Si 0.04 4.27 -7.85; Si 3.73 -2.22 -7.83; Si -3.76 -2.22 -7.83; Ru 7.19 -1.18 5.31; Ru 4.56 -3.07 7.42; Ru 0.16 0.62 9.34; Ru 5.76 -0.51 7.40; Si 0.02 -0.04 -9.47; Si -5.62 1.06 -7.82; Co -3.77 2.16 -8.66; Ru -1.02 -1.92 9.49; Ru -2.54 0.21 9.45; Ru -1.37 2.71 9.34; Ru 1.21 2.99 9.34; Ru 1.73 -1.66 9.60; Ru 2.91 0.86 9.45; Si -3.76 -0.05 -9.27; Si 3.76 -0.05 -9.27; Si -1.87 -3.30 -9.27; Si -7.51 2.13 -6.33; Si -1.88 3.18 -9.47; Co 5.64 -1.19 -8.56; Co -5.68 -1.11 -8.56; Ru 0.52 -4.27 9.60; Ru 4.54 -1.50 9.49; Ru 7.34 -2.76 7.33; Ru 4.00 3.24 9.49; Ru 3.39 -4.01 9.60; Si -1.86 -1.10 -10.80; Si 0.00 2.11 -10.94; Si 1.88 -1.17 -10.95; Si 0.04 -0.28 11.42; Si -5.64 3.20 -9.51; Ru 5.64 1.03 10.06; Co -7.47 2.11 -8.66; Si -3.78 2.13 -10.95; Ru 7.14 -1.26 9.45; Co 0.00 2.11 11.72; Si 3.64 -0.24 11.39; Si 1.88 -3.31 11.40; Si -3.86 0.13 11.39; Si 2.05 3.34 11.42; Co -1.98 -1.12 11.88; Si -7.54 -0.04 -9.47; Co -1.91 -3.26 -11.50; Co -3.79 -0.11 -11.50; Co 3.82 -0.06 -11.50; Si 5.67 -1.19 -10.80; Si -5.69 -1.15 -10.80; Co 3.78 2.01 11.88; Si 5.42 -3.24 11.42; Co 5.71 -1.07 11.88; Si -7.49 2.12 -10.95; Si 7.73 -0.07 11.39"}, "run_times": ["relaxations with the learned potential PET-MAD, which propose the guest's sites, 3 runs (96 to 157 atoms): 76 to 270 s each on 16 vCPUs (AMD EPYC).", "r²SCAN relaxation, 10 runs (96 to 157 atoms): 70 to 577 s each on 8 vCPUs (AMD EPYC, AMD EPYC 9755, Intel Xeon).", "r²SCAN single point, with a search for lower electronic states, in the DFT code, 2 runs (96 atoms): 477 to 638 s each on 8 vCPUs (AMD EPYC).", "PBEsol stresses of the perfect crystal, for its lattice, in the DFT code (3 atoms): 6 s on 16 vCPUs (AMD EPYC).", "PBEsol single point, with a search for lower electronic states, in the DFT code, 2 runs (96 atoms): 176 to 206 s each on 8 vCPUs (AMD EPYC).", "RPBE stresses of the perfect crystal, for its lattice, in the DFT code (3 atoms): 6 s on 16 vCPUs (AMD EPYC).", "RPBE single point, with a search for lower electronic states, in the DFT code, 2 runs (96 atoms): 163 to 223 s each on 8 vCPUs (AMD EPYC).", "r²SCAN single point, with a search for lower electronic states, in the DFT code, 10 runs (157 atoms): 754 to 3,644 s each on 16 vCPUs (AMD EPYC, Intel Xeon, Intel Xeon 6975P-C).", "PBEsol single point, with a search for lower electronic states, in the DFT code, 2 runs (157 atoms): 327 to 888 s each on 16 vCPUs (AMD EPYC, Intel Xeon).", "PBEsol single point, with a search for lower electronic states, in the DFT code (157 atoms): 26 s on one H200.", "RPBE single point, with a search for lower electronic states, in the DFT code, 2 runs (157 atoms): 764 to 1,054 s each on 16 vCPUs (Intel Xeon).", "RPBE single point, with a search for lower electronic states, in the DFT code (157 atoms): 28 s on one H200.", "r²SCAN relaxation (157 atoms): 15 s on one H200.", "r²SCAN relaxation, 5 runs (157 atoms): 233 to 501 s each on 16 vCPUs (AMD EPYC, Intel Xeon).", "r²SCAN relaxation (157 atoms): 23 s on one H100.", "r²SCAN single point, with a search for lower electronic states, in the DFT code (157 atoms): 81 s on one H100.", "PBEsol single point, with a search for lower electronic states, in the DFT code, 3 runs (157 atoms): 28 to 30 s each on one H100.", "RPBE single point, with a search for lower electronic states, in the DFT code, 3 runs (157 atoms): 33 to 39 s each on one H100."]}